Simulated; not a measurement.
{"formula": "NaNiCl4", "space_group": "P-1", "property": "magnetic ground state among collinear orders", "method": {"name": "r²SCAN+U+rVV10 (U = 2.4 eV on Ni)", "program": "dft", "known_error": "On oxides and halides with a U in our tests, it told rightly whether a magnet has a net moment or is an antiferromagnet in 158 of 184, missed measured ordered moments by 0.3 μB on average, and gave an order to 10 of 11 that really have none. Its competing phases and elements may have used any of our builds. Put on one zero, their energies agreed within 0.13 meV per atom in nine of ten, but about one magnetic run in fifty ended in another state."}, "notes": ["The moments are spins alone, and a site's is that within a sphere whose radius is about 0.4 of its atom's shortest bond.", "A label such as Cl1 counts that element's sites, in the structure's order.", "In our tests on five chlorides and bromides, the gap in r²SCAN with a U was up to 1.5 eV too narrow."], "caution": "Some of these results are doubtful; see the notes after them.", "values": {"magnetic_order": "antiferromagnetic", "kind_of_order_is_decided_in_this_method": true, "net_moment_μB_per_formula_unit": 0.0, "site_moments_μB": {"Ni": [1.22, -1.22], "Cl1": [0.11, -0.11], "Cl2": [0.08, -0.08]}, "list_of_orders": [{"order": "the ground state's order (spins opposed in all of the Ni–Ni pairs at 3.59 Å, all at 5.81 Å and all at 6.70 Å)", "energy_meV_per_magnetic_atom": -5.9}, {"order": "spins opposed in all of the Ni–Ni pairs at 3.59 Å, all at 5.81 Å and none at 6.70 Å", "energy_meV_per_magnetic_atom": -4.4}, {"order": "spins opposed in half of the Ni–Ni pairs at 3.59 Å, all at 5.81 Å and all at 6.70 Å", "energy_meV_per_magnetic_atom": -2.7}, {"order": "spins opposed in all of the Ni–Ni pairs at 3.59 Å, none at 5.81 Å and none at 6.70 Å", "energy_meV_per_magnetic_atom": -2.6}, {"order": "parallel spins", "energy_meV_per_magnetic_atom": 0}]}, "structure": {"cell": {"a": 3.588, "b": 5.81, "c": 6.701, "alpha": 107.06, "beta": 90.03, "gamma": 101.81}, "sites": [["Na", "1a", 0, 0, 0], ["Ni", "1f", 0.5, 0, 0.5], ["Cl", "2i", 0.1326, 0.2386, 0.4184], ["Cl", "2i", 0.4134, 0.7508, 0.1698]], "relaxed_in": "r²SCAN+U+rVV10 (U = 2.4 eV on Ni)", "starting_structure": "a calculated one from the Alexandria database"}, "ground_state": {"method": "r²SCAN+U+rVV10", "program": "dft", "energy_above_hull_meV_per_atom": 132}, "notes_on_the_results": {"notes": ["By their coarse meshes of k-points, the list's energies can be several meV off.", "Spins are opposed in all of the Ni–Ni pairs at 3.59 Å. The spins form alternating (1 −1 1) layers, 3.1 Å apart.", "This is the lowest state found from 14 collinear starts. The list's distances and energies, per Ni, are from rougher runs with fewer k-points, on the structure relaxed from parallel spins. With the two compared states relaxed and with the full k-points, this state lies 6.0 meV per Ni below parallel spins. The list leaves out further states, from −1.4 up.", "The electrons with a U may settle in several states, and this is the lowest that a search found in this cell."]}}